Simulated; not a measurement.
{"formula": "Hg3TeS2", "space_group": "Cc", "property": "phonon spectrum", "method": {"name": "harmonic phonons by finite displacements in r²SCAN+rVV10", "program": "Our DFT code for the forces and phonopy 4.13 for the interpolation, with our own scripts for the force constants and sums", "known_error": "In our tests of r²SCAN, 11 of 136 crystals with a measured structure had an imaginary mode, and in 7 crystals whose lowest mode was at 20i to 73i cm⁻¹, VASP's lay within 9 cm⁻¹ of it."}, "notes": ["The force constants are from frozen waves at 6 distinct wavevectors, on a superlattice that is at least 14 Å across. The softest waves were calculated again with more k-points.", "The electrons are smeared by 0.15 eV, which weakens any anomaly that comes from the Fermi surface.", "The k-points can move a metal's low modes far: in our tests a denser mesh raised one by half in one metal, and made a large imaginary one real in another.", "A negative frequency is an imaginary one.", "Wavevectors q are in the reciprocal axes of the conventional cell. After ≡ comes the shortest equivalent one.", "The values leave out spin–orbit coupling."], "caution": "Some of these results are doubtful; see the notes after them.", "values": {"has_imaginary_modes": null, "highest_frequency_cm-1": 272, "optical_frequencies_at_gamma_cm-1": [17, 17, 18, 19, 23, 24, 28, 29, 32, 34, 81, 83, 85, 90, 91, 116, 118, 119, 130, 134, 140, 194, 205, 212, 230, 231, 242, 243, 256, 257, 264, 265, 271], "frequencies_at_zone_boundary_cm-1": {"q = (1/2, 1/2, 1/2)": [9, 11, 16, 18, 21, 23, 24, 24, 25, 27, 29, 32, 72, 74, 82, 83, 86, 95, 126, 126, 132, 132, 136, 139, 208, 223, 229, 232, 239, 241, 246, 252, 253, 256, 260, 266], "q = (1, 0, 0) ≡ (0, 1, 0)": [10, 11, 16, 17, 18, 20, 24, 25, 27, 27, 32, 33, 65, 67, 83, 85, 88, 97, 122, 127, 129, 132, 138, 139, 202, 213, 222, 234, 235, 246, 249, 254, 257, 258, 265, 267], "q = (1/2, 1/2, 0)": [13, 17, 19, 20, 22, 24, 26, 28, 28, 29, 31, 34, 67, 68, 81, 86, 87, 89, 121, 126, 134, 134, 139, 141, 207, 219, 228, 237, 243, 243, 248, 250, 255, 257, 263, 270], "q = (1, 0, 1/2) ≡ (0, 1, 1/2)": [15, 15, 19, 19, 24, 24, 26, 26, 30, 30, 31, 31, 76, 76, 79, 79, 87, 87, 126, 126, 133, 133, 140, 140, 226, 226, 231, 231, 238, 238, 247, 247, 257, 257, 265, 265], "q = (0, 0, 1/2)": [16, 16, 18, 18, 19, 19, 23, 23, 30, 30, 33, 33, 66, 66, 83, 83, 90, 90, 123, 123, 128, 128, 138, 138, 218, 218, 223, 223, 242, 242, 247, 247, 259, 259, 270, 270]}, "dispersion_cm-1": {"(ζ, 0, 0)": {"ζ = 0": [0, 0, 0, 17, 17, 18, 19, 23, 24, 28, 29, 32, 34, 81, 83, 85, 90, 91, 116, 118, 119, 130, 134, 140, 194, 205, 212, 230, 231, 242, 243, 256, 257, 264, 265, 271], "ζ = 1/2*": [10, 15, 16, 22, 23, 23, 26, 27, 30, 30, 32, 33, 63, 77, 78, 82, 88, 89, 121, 126, 134, 134, 139, 141, 208, 218, 230, 237, 243, 245, 248, 249, 255, 256, 263, 271], "ζ = 1": [10, 11, 16, 17, 18, 20, 24, 25, 27, 27, 32, 33, 65, 67, 83, 85, 88, 97, 122, 127, 129, 132, 138, 139, 202, 213, 222, 234, 235, 246, 249, 254, 257, 258, 265, 267]}, "(0, ζ, 0)": {"ζ = 0": [0, 0, 0, 17, 17, 18, 19, 23, 24, 28, 29, 32, 34, 81, 83, 85, 90, 91, 116, 118, 119, 130, 134, 140, 194, 205, 212, 230, 231, 242, 243, 256, 257, 264, 265, 271], "ζ = 1/2*": [-7, 6, 12, 15, 18, 20, 22, 24, 28, 28, 30, 37, 40, 81, 82, 85, 89, 95, 119, 122, 127, 132, 135, 139, 198, 211, 215, 231, 234, 238, 249, 254, 256, 263, 265, 271], "ζ = 1": [10, 11, 16, 17, 18, 20, 24, 25, 27, 27, 32, 33, 65, 67, 83, 85, 88, 97, 122, 127, 129, 132, 138, 139, 202, 213, 222, 234, 235, 246, 249, 254, 257, 258, 265, 267]}, "(0, 0, ζ)": {"ζ = 0": [0, 0, 0, 17, 17, 18, 19, 23, 24, 28, 29, 32, 34, 81, 83, 85, 90, 91, 116, 118, 119, 130, 134, 140, 194, 205, 212, 230, 231, 242, 243, 256, 257, 264, 265, 271], "ζ = 1/4*": [10, 11, 13, 15, 20, 21, 23, 25, 28, 30, 31, 34, 39, 80, 82, 83, 90, 91, 120, 120, 128, 130, 133, 140, 209, 211, 217, 228, 229, 242, 243, 255, 256, 264, 267, 272], "ζ = 1/2": [16, 16, 18, 18, 19, 19, 23, 23, 30, 30, 33, 33, 66, 66, 83, 83, 90, 90, 123, 123, 128, 128, 138, 138, 218, 218, 223, 223, 242, 242, 247, 247, 259, 259, 270, 270]}}, "density_of_states": {"bin_width_cm-1": 20, "percent_of_modes": [11, 22, 1, 4, 11, 0, 15, 1, 0, 0, 5, 9, 13, 6], "percent_imaginary": 1.2}, "mean_frequency_cm-1": null, "zero_point_energy_meV_per_atom": null, "vibrational_entropy_J_per_K_mol_atoms": null, "isochoric_heat_capacity_J_per_K_mol_atoms": null}, "structure": {"cell": {"a": 7.459, "b": 12.968, "c": 7.46, "beta": 109.43}, "sites": [["Hg", "4a", 0, 0.0798, 0], ["Hg", "4a", 0.0254, 0.2373, 0.5075], ["Hg", "4a", 0.0299, 0.3971, 0.0336], ["Te", "4a", 0.3967, 0.0842, 0.1377], ["S", "4a", 0.3907, 0.2595, 0.6401], ["S", "4a", 0.392, 0.4174, 0.1359]], "relaxed_in": "r²SCAN+rVV10", "starting_structure": "a calculated one from the Alexandria database"}, "ground_state": {"method": "r²SCAN+rVV10", "program": "our DFT code", "energy_above_hull_meV_per_atom": 43, "magnetic_order": "none"}, "notes_on_the_results": {"notes": ["It isn't settled whether any mode is imaginary. Although no mode is imaginary at the wavevectors that were calculated, the interpolation makes 1.2% of the modes between them imaginary, down to 17i cm⁻¹. Calculated directly at q = (1/3, 1/3, 1/3), where it gave 15i, the lowest mode is 14 cm⁻¹. The interpolation dips at q = (1/2, 0, 1/4), q = (1/6, 1/2, 1/6), q = (1/3, 0, −1/2), q = (0, 2/3, 0), q = (1/4, 1/4, −1/4), q = (2/3, 0, −1/3), q = (1/4, 3/4, −1/4) and q = (1/4, 0, 1/8) too, where there is no direct result.", "The zone's boundary is listed only where a wave doubles the cell. The softest mode there has 86% of its kinetic energy on Hg and 11% on Te. Hg moves furthest.", "The sums over the modes don't count as values, since they need every mode to be real, which is in doubt. With every imaginary mode, which is 1.2% of all, taken as a real one of the same size, the sums over the zone give a mean frequency of 123 cm⁻¹, a zero-point energy of 23.0 meV per atom, and at 298 K an entropy of 49.3 and a heat capacity of 23.9 J/(K·mol of atoms). The lowest gap in the spectrum runs from 97 to 116 cm⁻¹.", "It's calculated as a metal, without LO–TO splitting, so if the real crystal has a gap, the top of each band of modes may be too low.", "The dispersion's lines are in the reciprocal axes of the conventional cell, and run from Γ up to the wave that doubles the primitive cell. A point with * is interpolated, which is least sure for the lowest branches, and can make a real mode imaginary. Here the interpolation may well make the lowest modes too soft.", "The remaining notes are on the crystal's structure and ground state.", "The ground state's bands, in r²SCAN+rVV10, touch or overlap only slightly, and that functional can close a real gap."]}, "run_times": {"this_property": ["Our DFT code, r²SCAN+rVV10 single point, 291 runs: from 21 s (12 atoms, 192 k-points) to 4.5 min (36 atoms, 72 k-points) on 16 vCPUs, summing to 9.2 h.", "phonopy, phonon spectrum and thermal properties from given force constants (12 atoms): 5 s on 4 vCPUs (Intel Xeon).", "phonopy, phonon density of states from given force constants (12 atoms): 4 s on 4 vCPUs (Intel Xeon).", "phonopy, phonon dispersion from given force constants (12 atoms): 2 s on 4 vCPUs (Intel Xeon).", "Together these used 147 vCPU-hours."]}}